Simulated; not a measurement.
{"formula": "K2MnU3O11", "space_group": "R-3c", "property": "infrared spectrum", "method": {"name": "r²SCAN+U (U = 1.7 eV on Mn and 1 eV on uranium), from the harmonic vibrations at Γ and the Born charges, with those charges from Berry phases, and with the electronic permittivity in HSE06", "program": "dft", "known_error": "In our tests of r²SCAN on 200 measured infrared and Raman lines of 41 crystals, half of the frequencies were within 1.6% and nine in ten within 7%, soft ones worst, but no intensity was compared with a measurement; none of those tests was on a magnet."}, "notes": ["In our tests HSE06's electronic permittivity was 5% below the measured one in MnO, and 7 to 25% below PBEsol+U's in four oxides.", "By symmetry, the optical modes are 7A1g + 16Eg, seen in Raman spectra alone; 9A2u + 17Eu, seen in infrared spectra alone; and 8A1u + 9A2g, seen in neither.", "Only a few kinds of bond are examined in naming a mode's motion, so it may also stretch others.", "The lines are at their harmonic, transverse frequencies. Stability away from Γ wasn't calculated. Intensities are areas, averaged over directions and for a mole of the formula as it's written. A relative one has the largest as 100, and is null where symmetry forbids the line. Brackets give the direction of the field that is absorbed. Only the main shares of the kinetic energy are given.", "The values leave out spin–orbit coupling.", "The remaining notes are on the crystal's structure and ground state.", "In our tests on oxides of divalent Mn or Ni, the gap in r²SCAN with a U was mostly too narrow, by up to 1.8 eV.", "With spin–orbit coupling a gap in r²SCAN+U is usually too narrow, so it needn't be nearer the real one than the gap without.", "r²SCAN+U can choose the wrong magnetic order, or give one to a crystal that really has none."], "caution": "Some of these results are doubtful; see the notes after them.", "values": {"infrared_active_lines": 26, "strongest_line_cm-1": 651, "its_intensity_km_per_mol": 4310, "total_intensity_km_per_mol": 18111, "highest_polar_longitudinal_frequency_cm-1": 814, "lines": [{"frequency_cm-1": 48, "symmetry": "Eg", "relative_intensity": null, "raman_active": true, "kinetic_energy": "U 84%, O 16%"}, {"frequency_cm-1": 77, "symmetry": "A2g", "relative_intensity": null, "raman_active": false, "kinetic_energy": "U 73%, O 22%"}, {"frequency_cm-1": 99, "symmetry": "Eu (⊥ c)", "relative_intensity": 0, "raman_active": false, "kinetic_energy": "K 62%"}, {"frequency_cm-1": 101, "symmetry": "Eg", "relative_intensity": null, "raman_active": true, "kinetic_energy": "U 65%, K 23%"}, {"frequency_cm-1": 105, "symmetry": "A1g", "relative_intensity": null, "raman_active": true, "kinetic_energy": "U 52%, K 43%"}, {"frequency_cm-1": 110, "symmetry": "Eu (⊥ c)", "relative_intensity": 2, "raman_active": false, "kinetic_energy": "U 46%, K 36%"}, {"frequency_cm-1": 112, "symmetry": "A1u", "relative_intensity": null, "raman_active": false, "kinetic_energy": "U 58%, K 23%"}, {"frequency_cm-1": 114, "symmetry": "Eu (⊥ c)", "relative_intensity": 8, "raman_active": false, "kinetic_energy": "U 43%, K 29%, O 17%"}, {"frequency_cm-1": 118, "symmetry": "A2u (∥ c)", "relative_intensity": 0, "raman_active": false, "kinetic_energy": "K 55%, O 22%"}, {"frequency_cm-1": 119, "symmetry": "Eg", "relative_intensity": null, "raman_active": true, "kinetic_energy": "U 62%, O 28%"}, {"frequency_cm-1": 123, "symmetry": "Eu (⊥ c)", "relative_intensity": 6, "raman_active": false, "kinetic_energy": "U 46%, K 21%, Mn 17%"}, {"frequency_cm-1": 124, "symmetry": "A2g", "relative_intensity": null, "raman_active": false, "kinetic_energy": "K 74%, O 20%"}, {"frequency_cm-1": 131, "symmetry": "Eg", "relative_intensity": null, "raman_active": true, "kinetic_energy": "K 68%, O 27%"}, {"frequency_cm-1": 143, "symmetry": "Eu (⊥ c)", "relative_intensity": 0, "raman_active": false, "kinetic_energy": "Mn 56%, O 37%"}, {"frequency_cm-1": 146, "symmetry": "A1g", "relative_intensity": null, "raman_active": true, "kinetic_energy": "K 55%, U 38%"}, {"frequency_cm-1": 147, "symmetry": "A1u", "relative_intensity": null, "raman_active": false, "kinetic_energy": "K 58%, U 31%"}, {"frequency_cm-1": 151, "symmetry": "Eg", "relative_intensity": null, "raman_active": true, "kinetic_energy": "K 72%, U 17%"}, {"frequency_cm-1": 155, "symmetry": "A2g", "relative_intensity": null, "raman_active": false, "kinetic_energy": "O 67%, U 19%"}, {"frequency_cm-1": 156, "symmetry": "A2u (∥ c)", "relative_intensity": 9, "raman_active": false, "kinetic_energy": "Mn 40%, U 26%, K 20%"}, {"frequency_cm-1": 162, "symmetry": "Eu (⊥ c)", "relative_intensity": 6, "raman_active": false, "kinetic_energy": "Mn 38%, O 26%, K 23%"}, {"frequency_cm-1": 174, "symmetry": "A2u (∥ c)", "relative_intensity": 0, "raman_active": false, "kinetic_energy": "O 66%, Mn 16%"}, {"frequency_cm-1": 178, "symmetry": "Eu (⊥ c)", "relative_intensity": 0, "raman_active": false, "kinetic_energy": "O 58%, Mn 26%"}, {"frequency_cm-1": 179, "symmetry": "Eg", "relative_intensity": null, "raman_active": true, "kinetic_energy": "O 73%, K 25%"}, {"frequency_cm-1": 190, "symmetry": "A2g", "relative_intensity": null, "raman_active": false, "kinetic_energy": "U 71%, O 23%"}, {"frequency_cm-1": 196, "symmetry": "A1u", "relative_intensity": null, "raman_active": false, "kinetic_energy": "O 41%, Mn 40%"}, {"frequency_cm-1": 201, "symmetry": "A2u (∥ c)", "relative_intensity": 4, "raman_active": false, "kinetic_energy": "U 54%, Mn 25%, O 20%"}, {"frequency_cm-1": 207, "symmetry": "A1g", "relative_intensity": null, "raman_active": true, "kinetic_energy": "O 98%"}, {"frequency_cm-1": 220, "symmetry": "Eg", "relative_intensity": null, "raman_active": true, "kinetic_energy": "O 73%, U 26%"}, {"frequency_cm-1": 220, "symmetry": "A1u", "relative_intensity": null, "raman_active": false, "kinetic_energy": "O 57%, Mn 39%"}, {"frequency_cm-1": 223, "symmetry": "Eu (⊥ c)", "relative_intensity": 77, "raman_active": false, "kinetic_energy": "O 68%, U 31%"}, {"frequency_cm-1": 250, "symmetry": "Eg", "relative_intensity": null, "raman_active": true, "kinetic_energy": "O 96%"}, {"frequency_cm-1": 257, "symmetry": "Eu (⊥ c)", "relative_intensity": 2, "raman_active": false, "kinetic_energy": "O 87%"}, {"frequency_cm-1": 265, "symmetry": "Eg", "relative_intensity": null, "raman_active": true, "kinetic_energy": "O 94%"}, {"frequency_cm-1": 269, "symmetry": "A1g", "relative_intensity": null, "raman_active": true, "kinetic_energy": "O 96%"}, {"frequency_cm-1": 270, "symmetry": "A1u", "relative_intensity": null, "raman_active": false, "kinetic_energy": "O 96%"}, {"frequency_cm-1": 273, "symmetry": "Eu (⊥ c)", "relative_intensity": 21, "raman_active": false, "kinetic_energy": "O 85%"}, {"frequency_cm-1": 293, "symmetry": "A2u (∥ c)", "relative_intensity": 0, "raman_active": false, "kinetic_energy": "O 99%"}, {"frequency_cm-1": 294, "symmetry": "A2g", "relative_intensity": null, "raman_active": false, "kinetic_energy": "O 97%"}, {"frequency_cm-1": 301, "symmetry": "Eu (⊥ c)", "relative_intensity": 51, "raman_active": false, "kinetic_energy": "O 96%"}, {"frequency_cm-1": 305, "symmetry": "A2g", "relative_intensity": null, "raman_active": false, "kinetic_energy": "O 97%"}, {"frequency_cm-1": 305, "symmetry": "Eg", "relative_intensity": null, "raman_active": true, "kinetic_energy": "O 97%"}, {"frequency_cm-1": 307, "symmetry": "Eg", "relative_intensity": null, "raman_active": true, "kinetic_energy": "O 90%"}, {"frequency_cm-1": 309, "symmetry": "Eu (⊥ c)", "relative_intensity": 5, "raman_active": false, "kinetic_energy": "O 89%"}, {"frequency_cm-1": 313, "symmetry": "A2u (∥ c)", "relative_intensity": 0, "raman_active": false, "kinetic_energy": "O 94%"}, {"frequency_cm-1": 313, "symmetry": "A1g", "relative_intensity": null, "raman_active": true, "kinetic_energy": "O 93%"}, {"frequency_cm-1": 322, "symmetry": "A1u", "relative_intensity": null, "raman_active": false, "kinetic_energy": "O 94%"}, {"frequency_cm-1": 348, "symmetry": "A2u (∥ c)", "relative_intensity": 0, "raman_active": false, "kinetic_energy": "O 84%"}, {"frequency_cm-1": 358, "symmetry": "A1u", "relative_intensity": null, "raman_active": false, "kinetic_energy": "O 99%"}, {"frequency_cm-1": 363, "symmetry": "A2g", "relative_intensity": null, "raman_active": false, "kinetic_energy": "O 87%"}, {"frequency_cm-1": 372, "symmetry": "A1g", "relative_intensity": null, "raman_active": true, "kinetic_energy": "O 100%"}, {"frequency_cm-1": 383, "symmetry": "Eg", "relative_intensity": null, "raman_active": true, "kinetic_energy": "O 99%", "motion": "stretches U–O"}, {"frequency_cm-1": 386, "symmetry": "Eu (⊥ c)", "relative_intensity": 98, "raman_active": false, "kinetic_energy": "O 99%", "motion": "stretches U–O"}, {"frequency_cm-1": 430, "symmetry": "A2u (∥ c)", "relative_intensity": 0, "raman_active": false, "kinetic_energy": "O 99%", "motion": "stretches U–O"}, {"frequency_cm-1": 430, "symmetry": "A2g", "relative_intensity": null, "raman_active": false, "kinetic_energy": "O 99%", "motion": "stretches U–O"}, {"frequency_cm-1": 478, "symmetry": "Eu (⊥ c)", "relative_intensity": 13, "raman_active": false, "kinetic_energy": "O 99%", "motion": "stretches U–O"}, {"frequency_cm-1": 479, "symmetry": "Eg", "relative_intensity": null, "raman_active": true, "kinetic_energy": "O 99%", "motion": "stretches U–O"}, {"frequency_cm-1": 491, "symmetry": "Eg", "relative_intensity": null, "raman_active": true, "kinetic_energy": "O 100%", "motion": "stretches U–O"}, {"frequency_cm-1": 536, "symmetry": "Eu (⊥ c)", "relative_intensity": 6, "raman_active": false, "kinetic_energy": "O 98%", "motion": "stretches U–O"}, {"frequency_cm-1": 650, "symmetry": "Eg", "relative_intensity": null, "raman_active": true, "kinetic_energy": "O 87%", "motion": "stretches U–O"}, {"frequency_cm-1": 651, "symmetry": "A2u (∥ c)", "relative_intensity": 100, "raman_active": false, "kinetic_energy": "O 85%", "motion": "stretches U–O"}, {"frequency_cm-1": 693, "symmetry": "Eu (⊥ c)", "relative_intensity": 6, "raman_active": false, "kinetic_energy": "O 88%", "motion": "stretches U–O"}, {"frequency_cm-1": 716, "symmetry": "A1u", "relative_intensity": null, "raman_active": false, "kinetic_energy": "O 99%", "motion": "stretches U–O"}, {"frequency_cm-1": 727, "symmetry": "Eg", "relative_intensity": null, "raman_active": true, "kinetic_energy": "O 100%", "motion": "stretches U–O"}, {"frequency_cm-1": 729, "symmetry": "A1g", "relative_intensity": null, "raman_active": true, "kinetic_energy": "O 100%", "motion": "stretches U–O"}, {"frequency_cm-1": 733, "symmetry": "Eu (⊥ c)", "relative_intensity": 4, "raman_active": false, "kinetic_energy": "O 100%", "motion": "stretches U–O"}, {"frequency_cm-1": 815, "symmetry": "A2g", "relative_intensity": null, "raman_active": false, "kinetic_energy": "O 89%", "motion": "stretches U–O"}]}, "structure": {"cell": {"a": 6.841, "c": 36.893}, "sites": [["K", "12c", 0, 0, 0.1715], ["Mn", "6b", 0, 0, 0], ["U", "18e", 0.364, 0, 0.25], ["O", "12c", 0, 0, 0.0948], ["O", "18e", 0.7482, 0, 0.25], ["O", "36f", 0.0185, 0.2796, 0.5323]], "relaxed_in": "r²SCAN+U (U = 1.7 eV on Mn and 1 eV on uranium)", "starting_structure": "a measured one from the Crystallography Open Database"}, "ground_state": {"method": "r²SCAN+U", "program": "dft", "energy_above_hull_meV_per_atom": 0, "magnetic_order": "ferromagnetic"}, "notes_on_the_results": {"notes": ["The second strongest line, at 386 cm⁻¹, is 98% as strong as the strongest, so a small error could make them change places.", "The Born charges, as means over directions and each element's atoms, are 1.25 for K, 2.87 for Mn, 6.63 for U and −2.30 for O. A line's dipole needn't follow from the mean Born charges, since their principal values run from 2.47 to 3.67 for Mn, from 5.33 to 8.04 for U and from −5.50 to −0.60 for O.", "The remaining notes are on the crystal's structure and ground state.", "The ground state's band edges weren't searched for again with spin–orbit coupling, so its gap with that may be too wide."]}, "run_times": {"this_property": ["r²SCAN+U finite-difference Γ-point phonons with their ground state (34 atoms, 32 k-points, spin-polarised): 26 min on 16 vCPUs (Intel Xeon).", "r²SCAN+U single point with Berry-phase polarisation, 18 runs (34 atoms, 5×5×5 k-mesh, spin-polarised): 3.6 to 16 min each on 16 vCPUs (Intel Xeon), summing to 3.7 h.", "HSE06 single point (34 atoms, 16 k-points, spin-polarised): 4.9 min on 16 vCPUs (Intel Xeon).", "HSE06 DFPT permittivity and Born charges with their ground state (34 atoms, 16 k-points, spin-polarised): 26 min on 32 vCPUs (Intel Xeon).", "Together these used 81 vCPU-hours."]}}